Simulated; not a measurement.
{"formula": "Th(HSO4)2(SO4)", "space_group": "P-1", "property": "band gap under pressure", "method": {"name": "r²SCAN, from cells of slightly less and more volume with the shape and atoms relaxed, at 0 K", "program": "dft", "known_error": "In our tests of r²SCAN on nine mostly stiff crystals without moments, the gap's dE/d ln V was on average 1.0 eV from the measured one and its dE/dP 7 meV per GPa, though a soft crystal's error per GPa can be many times that."}, "notes": ["The slopes leave out spin–orbit coupling, which can change them.", "The remaining notes are on the crystal's structure and ground state.", "The gap in r²SCAN is typically 20 to 30% too narrow, by our tests.", "With spin–orbit coupling a gap in r²SCAN is usually too narrow, so it needn't be nearer the real one than the gap without."], "caution": "Some of these results are doubtful; see the notes after them.", "structure": {"cell": {"a": 5.785, "b": 9.04, "c": 9.58, "alpha": 65.08, "beta": 87.75, "gamma": 88.82}, "sites": [["Th", "2i", 0.2461, 0.3244, 0.3239], ["H", "2i", 0.1313, 0.7747, 0.0935], ["H", "2i", 0.4503, 0.1785, 0.7717], ["S", "2i", 0.2501, 0.398, 0.6881], ["S", "2i", 0.2546, 0.6951, 0.925], ["S", "2i", 0.2632, 0.8765, 0.4084], ["O", "2i", 0.0168, 0.4292, 0.7357], ["O", "2i", 0.0593, 0.7109, 0.8282], ["O", "2i", 0.0722, 0.7675, 0.4995], ["O", "2i", 0.1974, 0.0448, 0.379], ["O", "2i", 0.2205, 0.8207, 0.9958], ["O", "2i", 0.286, 0.2155, 0.7887], ["O", "2i", 0.2698, 0.5329, 0.049], ["O", "2i", 0.2691, 0.4294, 0.5261], ["O", "2i", 0.3054, 0.8594, 0.2646], ["O", "2i", 0.4242, 0.4888, 0.7267], ["O", "2i", 0.4682, 0.7499, 0.8328], ["O", "2i", 0.4748, 0.8301, 0.5003]], "relaxed_in": "r²SCAN", "starting_structure": "a calculated one from the Materials Project"}, "values": {"gap_slope_with_pressure_meV_per_GPa": null, "gap_slope_with_log_volume_eV": null, "least_direct_gap_slope_with_log_volume_eV": null, "hydrostatic_bulk_modulus_GPa": 40.6}, "ground_state": {"method": "r²SCAN", "program": "dft", "energy_above_hull_meV_per_atom": 0, "band_gap_eV": 5.18, "band_gap_with_spin_orbit_eV": 5.08, "magnetic_order": "none"}, "notes_on_the_results": {"notes": ["With 2% less and more volume (steps of 0.02 in ln V), and the shape and atoms relaxed, the pressure changes by +0.84 and −0.78 GPa, which is a bulk modulus of 40.6 GPa. Each 1% of volume changes a by 0.02%, b by 0.54% and c by 0.37%, and the angles too.", "The r²SCAN gap changes by +73 meV when squeezed and by −86 meV when stretched. Those make no single slope. The squeezed side alone gives a dE/d ln V of −3.67 eV and the stretched side −4.30, and neither counts as a result.", "The least direct gap changes by +77 meV when squeezed and by −92 meV when stretched. Those make no single slope. The squeezed side alone gives a dE/d ln V of −3.83 eV and the stretched side −4.61, and neither counts as a result."]}, "run_times": {"this_property": ["r²SCAN relaxation in a fixed cell, 11 runs (36 atoms, 96 k-points): from 68 s to 2.3 min (both of those: 10 steps) on 16 vCPUs (AMD EPYC), summing to 17 min.", "r²SCAN single point with band energies, 3 runs (36 atoms, 24 k-points): from 21 s to 27 s (both of those: bands at 80 k-points) on 16 vCPUs (AMD EPYC), summing to 73 s.", "Together these used 5.0 vCPU-hours."]}}